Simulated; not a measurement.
{"formula": "LaPt2CuGa2", "space_group": "Cmmm", "property": "plasma frequency and Fermi velocity", "method": {"name": "r²SCAN", "program": "The DFT code and BoltzTraP2 26.3.1", "known_error": "In our tests on 28 metals, its plasma frequencies missed the measured ones by 13% in the median and were mostly too high, most of all in the magnets Fe and FeSn, at 1.7 and 2.6 times the measured."}, "notes": ["BoltzTraP2 interpolated the bands from 2142 irreducible k-points. The sums over the Fermi surface are at 300 K, without spin–orbit coupling. The plasma frequency is Drude's, unscreened. All electrons are taken to have one mean free path λ, which isn't calculated. Correlations that make electrons heavier are left out."], "structure": {"cell": {"a": 5.654, "b": 9.459, "c": 3.981}, "sites": [["La", "2a", 0, 0, 0], ["Pt", "4f", 0.25, 0.25, 0.5], ["Cu", "2c", 0.5, 0, 0.5], ["Ga", "4i", 0, 0.3421, 0]], "relaxed_in": "r²SCAN", "starting_structure": "a calculated one from the Open Quantum Materials Database"}, "values": {"plasma_frequency_eV": 5.19, "rms_fermi_velocity_1e5_m_per_s": 5.96, "resistivity_times_mean_free_path_1e-16_ohm_m2": 11.6, "lowest_plasma_frequency_eV": 3.86, "highest_plasma_frequency_eV": 6.57, "resistivity_times_mean_free_path_along_best_axis_1e-16_ohm_m2": 8.17, "resistivity_times_mean_free_path_along_worst_axis_1e-16_ohm_m2": 18.7}, "ground_state": {"method": "r²SCAN", "program": "dft", "energy_above_hull_meV_per_atom": 90, "magnetic_order": "none"}, "notes_on_the_results": {"notes": ["The plasma frequency is 6.57 eV along c, 4.77 along b and 3.86 along a, with a root mean square of 5.19. On their own k-mesh, these sums have 0.51 states per eV and atom at the Fermi level.", "The resistivity times λ is 8.17 × 10⁻¹⁶ Ω m² along c, 12.1 along b and 18.7 along a, with a harmonic mean of 11.6."]}, "run_times": {"this_property": ["r²SCAN single point with band energies (6 atoms, 420 k-points, bands at 128 k-points): 48 s on 4 vCPUs (AMD EPYC).", "r²SCAN single point with band energies, 7 runs (6 atoms, 420 k-points): from 9 s (bands at 326 k-points) to 16 s (bands at 320 k-points) on 16 vCPUs, summing to 92 s.", "BoltzTraP2, band interpolation and Boltzmann transport, 4 runs (6 atoms, 4 bands): from 7 s (128 irreducible k-points) to 30 s (2,142 irreducible k-points) on 4 vCPUs (AMD EPYC), summing to 54 s.", "Together these used 31 vCPU-minutes."]}}